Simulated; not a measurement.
{"material": "Cu(111) on Zr-ended CaZrO₃(010) (orthorhombic perovskite structure)", "family": "metal films on oxides and halides", "design": {"metal": "Cu(111)", "substrate": "CaZrO3(010):Zr"}, "interface": "Cu(111) on Zr-ended CaZrO₃(010) (orthorhombic perovskite structure)", "metal_structure": "fcc", "model": "A clean film on a clean face, at 0 K. It is strained to a common cell with at least six of its atoms to a layer, and never to a smaller one or a multiple of that, even where the two lattices match, so it usually meets the face at many different sites. The work of adhesion is the work to part them, or twice the metal's surface energy if that is less. The contact angle follows from it by the Young–Dupré equation.", "method": "r²SCAN+rVV10 with PAW at 450 eV, in the DFT code. The learned potential PET-MAD searched for the face's reconstruction and the film's placing, and DFT relaxed the lowest that it found, with the ceramic's lower half held and the film's outer layers rigid. There is no dipole correction. Each material's crystal and surface energy, and an insulator's band edges, were calculated once beforehand, and aren't among this design's timed runs.", "check_against_measurements": {"summary": "The work of adhesion was compared with published wetting, mostly read at second hand (Harding 1970, Ogino 1973, Li 1992, Gladkikh 2015, and others). Nearly all is of liquid drops, whose works were divided by 0.78, the median ratio of the liquids' measured tensions to the calculated surface energies. On 46 pairs, changes were 0.73 J/m² off, against 0.84 for predicting none, but changes of substrate alone were no better than predicting none, and Fe, Co and Ni on silica came out about 1 J/m² too low. So the least change is supported only for a change of metal. A single contact angle, fitted to all pairs, does better, at 0.60. Pairs that reacted in the laboratory were left out, though some are allowed here, such as Ti on MgO. The angle was not scored, and the height and the barrier are unchecked. Three pairs that were found later, on Y₂O₃ and BaTiO₃, were missed by 0.4 to 0.6 J/m², and leave those figures nearly as they are. Only 16 of the listed crystals were compared, so the rest are unchecked, as are films of Sb, Bi and compounds.", "properties": {"work of adhesion": {"bar": "missed, with an error in a change of 0.73 J/m² where at most 0.45 was allowed, and 73% of signs right where 80% were needed", "least_change_taken_as_resolved": "0.8 J/m²"}}, "failed": {"a work of adhesion's change between two substrates": "an error in a change of 0.68 J/m², against a bar of 0.45 and 0.60 for predicting no change"}}, "warnings": ["This face's ending names its highest atoms, or an ionic crystal's highest cation, which needn't make up its whole outer plane."], "work_of_adhesion_J_per_m2": 1.17, "work_to_part_J_per_m2": 1.17, "work_to_part_before_sides_relax_J_per_m2": 1.52, "work_to_part_by_PET_MAD_J_per_m2": 0.85, "given_back_as_sides_relax_J_per_m2": {"film": 0.12, "ceramic": 0.22}, "contact_angle_degrees": 112, "metal_surface_energy_J_per_m2": 1.85, "ceramic_surface_energy_mean_of_both_faces_J_per_m2": 1.48, "first_layer_above_highest_ceramic_atom_angstrom": 2.0, "first_layer_to_nearest_ceramic_atom": {"Cu–Ca": {"least_angstrom": 4.3, "mean_angstrom": 4.76, "film_atoms": 23, "film_atoms_near_the_least": 9, "near_means_within_angstrom": 0.35}, "Cu–O": {"least_angstrom": 2.07, "mean_angstrom": 2.69, "film_atoms": 23, "film_atoms_near_the_least": 8, "near_means_within_angstrom": 0.35}, "Cu–Zr": {"least_angstrom": 2.76, "mean_angstrom": 3.06, "film_atoms": 23, "film_atoms_near_the_least": 13, "near_means_within_angstrom": 0.35}}, "in_the_top_angstrom_of_a_cell_of_the_bare_face": "4 O and 2 Zr", "area_angstrom2": 128.1, "film_principal_strains": [0.0467, -0.0308], "angle_as_laid_between_film_shortest_in_plane_bond_and_face_shortest_repeat_degrees": 22.5, "k_mesh": [3, 2, 1], "electron_barrier_with_HSE06_edges_eV": 2.21, "ceramic_HSE06_gap_on_its_mesh_eV": 5.66, "barrier_range_over_the_middle_atoms_eV": 0.17, "barrier_definition": "The bulk's HSE06 conduction edge, lined up on the electrostatic potential at the slab's middle atoms, less the slab's r²SCAN+rVV10 Fermi level. The range is the span of those atoms' line-ups. That span is between single sites of a thin, relaxed slab, and isn't the mean's error. In 173 test designs the innermost atoms alone moved the mean by at most about 0.25 eV.", "bulk_HSE06_and_r2SCAN_edges_seconds_on_16_CPUs": 69, "crystals": ["CaZrO₃ is indexed in Pnma, with a = 5.755 Å, b = 7.991 Å, c = 5.565 Å, as DFT relaxed it. It started from the Crystallography Open Database's entry 1532747, which PET-MAD relaxed first."], "structure_relaxed_by_PET_MAD": {"cell_angstrom": [[11.13, 0.0, 0.0], [0.0, 11.511, 0.0], [0.0, 0.0, 33.643]], "elements": ["Ca", "Ca", "Ca", "Ca", "Ca", "Ca", "Ca", "Ca", "O", "O", "O", "O", "O", "O", "O", "O", "O", "O", "O", "O", "O", "O", "O", "O", "Zr", "Zr", "Zr", "Zr", "Zr", "Zr", "Zr", "Zr", "O", "O", "O", "O", "O", "O", "O", "O", "Ca", "Ca", "Ca", "Ca", "Ca", "Ca", "Ca", "Ca", "O", "O", "O", "O", "O", "O", "O", "O", "O", "O", "O", "O", "O", "O", "O", "O", "Zr", "Zr", "Zr", "Zr", "Zr", "Zr", "Zr", "Zr", "O", "O", "O", "O", "O", "O", "O", "O", "Ca", "Ca", "Ca", "Ca", "Ca", "Ca", "Ca", "Ca", "O", "O", "O", "O", "O", "O", "O", "O", "O", "O", "O", "O", "O", "O", "O", "O", "Zr", "Zr", "Zr", "Zr", "Zr", "Zr", "Zr", "Zr", "O", "O", "O", "O", "O", "O", "O", "O", "Ca", "Ca", "Ca", "Ca", "Ca", "Ca", "Ca", "Ca", "O", "O", "O", "O", "O", "O", "O", "O", "O", "O", "O", "O", "O", "O", "O", "O", "Zr", "Zr", "Zr", "Zr", "Zr", "Zr", "Zr", "Zr", "O", "O", "O", "O", "O", "O", "O", "O", "Cu", "Cu", "Cu", "Cu", "Cu", "Cu", "Cu", "Cu", "Cu", "Cu", "Cu", "Cu", "Cu", "Cu", "Cu", "Cu", "Cu", "Cu", "Cu", "Cu", "Cu", "Cu", "Cu", "Cu", "Cu", "Cu", "Cu", "Cu", "Cu", "Cu", "Cu", "Cu", "Cu", "Cu", "Cu", "Cu", "Cu", "Cu", "Cu", "Cu", "Cu", "Cu", "Cu", "Cu", "Cu", "Cu", "Cu", "Cu", "Cu", "Cu", "Cu", "Cu", "Cu", "Cu", "Cu", "Cu", "Cu", "Cu", "Cu", "Cu", "Cu", "Cu", "Cu", "Cu", "Cu", "Cu", "Cu", "Cu", "Cu", "Cu", "Cu", "Cu", "Cu", "Cu", "Cu", "Cu", "Cu", "Cu", "Cu", "Cu", "Cu", "Cu", "Cu", "Cu", "Cu", "Cu", "Cu", "Cu", "Cu", "Cu", "Cu", "Cu"], "positions_angstrom": [[2.917, 0.357, 5.663], [2.917, 6.112, 5.663], [8.481, 0.357, 5.663], [8.481, 6.112, 5.663], [10.995, 3.235, 5.663], [10.995, 8.99, 5.663], [5.43, 3.235, 5.663], [5.43, 8.99, 5.663], [3.323, 2.582, 5.5], [3.323, 8.337, 5.5], [8.888, 2.582, 5.5], [8.888, 8.337, 5.5], [5.023, 5.46, 5.5], [5.023, 11.215, 5.5], [10.588, 5.46, 5.5], [10.588, 11.215, 5.5], [1.742, 4.65, 7.01], [1.742, 10.406, 7.01], [7.306, 4.65, 7.01], [7.306, 10.406, 7.01], [1.04, 1.773, 7.01], [1.04, 7.528, 7.01], [6.605, 1.773, 7.01], [6.605, 7.528, 7.01], [2.763, 2.894, 7.43], [2.763, 8.65, 7.43], [8.328, 2.894, 7.43], [8.328, 8.65, 7.43], [0.019, 0.017, 7.43], [0.019, 5.772, 7.43], [5.583, 0.017, 7.43], [5.583, 5.772, 7.43], [3.821, 1.076, 7.862], [3.821, 6.832, 7.862], [9.386, 1.076, 7.862], [9.386, 6.832, 7.862], [4.525, 3.954, 7.862], [4.525, 9.709, 7.862], [10.09, 3.954, 7.862], [10.09, 9.709, 7.862], [2.85, 5.451, 9.476], [2.85, 11.206, 9.476], [8.415, 5.451, 9.476], [8.415, 11.206, 9.476], [5.496, 2.574, 9.476], [5.496, 8.329, 9.476], [11.061, 2.574, 9.476], [11.061, 8.329, 9.476], [2.183, 3.121, 9.471], [2.183, 8.876, 9.471], [7.747, 3.121, 9.471], [7.747, 8.876, 9.471], [0.599, 0.243, 9.471], [0.599, 5.999, 9.471], [6.164, 0.243, 9.471], [6.164, 5.999, 9.471], [4.468, 4.028, 11.0], [4.468, 9.783, 11.0], [10.033, 4.028, 11.0], [10.033, 9.783, 11.0], [3.879, 1.15, 11.0], [3.879, 6.906, 11.0], [9.444, 1.15, 11.0], [9.444, 6.906, 11.0], [0.003, 11.509, 11.458], [0.003, 5.753, 11.458], [5.568, 11.509, 11.458], [5.568, 5.753, 11.458], [2.779, 2.876, 11.458], [2.779, 8.631, 11.458], [8.344, 2.876, 11.458], [8.344, 8.631, 11.458], [1.096, 1.729, 11.929], [1.096, 7.484, 11.929], [6.66, 1.729, 11.929], [6.66, 7.484, 11.929], [1.687, 4.607, 11.929], [1.687, 10.362, 11.929], [7.252, 4.607, 11.929], [7.252, 10.362, 11.929], [2.705, 0.293, 13.471], [2.705, 6.049, 13.475], [8.277, 0.29, 13.482], [8.272, 6.048, 13.475], [0.079, 3.172, 13.48], [0.079, 8.924, 13.478], [5.643, 3.172, 13.477], [5.643, 8.924, 13.476], [3.393, 2.623, 13.477], [3.388, 8.384, 13.482], [8.95, 2.632, 13.468], [8.946, 8.39, 13.481], [4.963, 5.513, 13.479], [4.964, 11.26, 13.486], [10.527, 5.511, 13.473], [10.533, 11.255, 13.474], [1.678, 4.582, 15.003], [1.681, 10.336, 15.012], [7.247, 4.596, 15.02], [7.251, 10.35, 15.034], [1.122, 1.705, 15.009], [1.108, 7.467, 15.023], [6.669, 1.706, 15.017], [6.668, 7.471, 15.02], [2.8, 2.882, 15.468], [2.795, 8.634, 15.474], [8.358, 2.876, 15.457], [8.356, 8.626, 15.469], [11.135, 0.0, 15.462], [11.122, 5.752, 15.465], [5.555, -0.003, 15.472], [5.557, 5.756, 15.471], [3.894, 1.15, 15.967], [3.881, 6.901, 15.948], [9.444, 1.135, 15.887], [9.434, 6.89, 15.92], [4.483, 4.018, 15.919], [4.475, 9.774, 15.944], [10.044, 4.01, 15.915], [10.034, 9.777, 15.938], [2.878, 5.496, 17.546], [2.866, 11.228, 17.568], [8.416, 5.457, 17.515], [8.47, 11.218, 17.457], [5.471, 2.588, 17.525], [5.456, 8.345, 17.539], [11.058, 2.601, 17.516], [11.06, 8.35, 17.526], [2.192, 3.127, 17.494], [2.198, 8.858, 17.514], [7.734, 3.086, 17.473], [7.724, 8.882, 17.514], [0.602, 0.245, 17.486], [0.608, 5.975, 17.48], [6.195, 0.201, 17.522], [6.159, 5.989, 17.506], [4.375, 4.164, 18.907], [4.39, 9.904, 18.971], [9.935, 4.129, 18.899], [9.944, 9.921, 18.919], [3.976, 1.268, 18.967], [3.984, 7.043, 18.985], [9.529, 1.26, 18.873], [9.531, 7.027, 18.87], [0.013, 11.5, 19.444], [-0.016, 5.712, 19.417], [5.598, 11.477, 19.452], [5.602, 5.701, 19.467], [2.775, 2.861, 19.444], [2.749, 8.606, 19.484], [8.326, 2.815, 19.417], [8.358, 8.594, 19.436], [1.071, 1.814, 19.82], [1.019, 7.547, 19.8], [6.575, 1.822, 19.836], [6.71, 7.457, 19.884], [1.68, 4.67, 19.856], [1.751, 10.488, 19.79], [7.325, 4.628, 19.796], [7.277, 10.356, 20.013], [10.157, 3.341, 21.994], [12.254, 4.676, 21.863], [11.72, 7.338, 21.821], [11.097, 9.813, 22.068], [10.578, 0.778, 22.121], [14.613, 3.658, 22.084], [14.155, 6.221, 22.004], [13.686, 8.712, 22.216], [13.144, 11.083, 21.788], [12.583, 2.1, 21.862], [16.449, 5.235, 22.172], [15.985, 7.767, 22.02], [15.548, 10.253, 22.027], [15.041, 1.208, 21.996], [18.87, 4.384, 21.844], [18.372, 6.883, 21.862], [17.913, 9.37, 21.934], [17.447, 11.821, 22.173], [16.99, 2.713, 21.728], [9.765, 5.821, 22.037], [9.257, 8.265, 22.113], [19.877, 10.773, 21.865], [19.438, 1.798, 22.11], [9.744, 1.884, 24.11], [11.707, 3.302, 23.959], [11.233, 5.777, 23.962], [10.755, 8.268, 24.039], [10.185, 10.825, 24.069], [14.049, 2.304, 24.028], [13.612, 4.823, 24.039], [13.105, 7.293, 24.061], [12.613, 9.841, 24.064], [12.172, 0.782, 23.989], [16.05, 3.79, 24.073], [15.534, 6.35, 24.1], [15.098, 8.837, 24.12], [14.532, 11.324, 24.007], [18.384, 2.874, 23.988], [17.989, 5.359, 24.026], [17.492, 7.848, 23.999], [17.006, 10.336, 24.07], [16.473, 1.353, 24.078], [9.206, 4.35, 24.017], [19.87, 6.84, 24.042], [19.387, 9.36, 24.037], [18.963, 11.848, 24.073], [9.261, 0.401, 26.087], [11.196, 1.902, 26.087], [10.712, 4.404, 26.087], [10.228, 6.907, 26.087], [9.744, 9.409, 26.087], [13.616, 0.901, 26.087], [13.132, 3.404, 26.087], [12.648, 5.906, 26.087], [12.164, 8.408, 26.087], [11.68, 10.91, 26.087], [15.551, 2.403, 26.087], [15.067, 4.905, 26.087], [14.583, 7.407, 26.087], [14.1, 9.91, 26.087], [17.971, 1.402, 26.087], [17.487, 3.904, 26.087], [17.003, 6.406, 26.087], [16.519, 8.909, 26.087], [16.035, 11.411, 26.087], [19.906, 2.903, 26.087], [19.422, 5.405, 26.087], [18.938, 7.908, 26.087], [18.454, 10.41, 26.087], [10.228, 3.07, 28.143], [12.164, 4.571, 28.143], [11.68, 7.074, 28.143], [11.196, 9.576, 28.143], [10.712, 0.568, 28.143], [14.583, 3.57, 28.143], [14.1, 6.073, 28.143], [13.616, 8.575, 28.143], [13.132, 11.077, 28.143], [12.648, 2.069, 28.143], [16.519, 5.072, 28.143], [16.035, 7.574, 28.143], [15.551, 10.076, 28.143], [15.067, 1.068, 28.143], [18.938, 4.071, 28.143], [18.454, 6.573, 28.143], [17.971, 9.075, 28.143], [17.487, 11.578, 28.143], [17.003, 2.569, 28.143], [9.744, 5.572, 28.143], [9.261, 8.074, 28.143], [19.906, 10.577, 28.143], [19.422, 1.568, 28.143]]}, "structure_relaxed_by_DFT": {"cell_angstrom": [[11.13, 0.0, 0.0], [0.0, 11.511, 0.0], [0.0, 0.0, 33.643]], "elements": ["Ca", "Ca", "Ca", "Ca", "Ca", "Ca", "Ca", "Ca", "O", "O", "O", "O", "O", "O", "O", "O", "O", "O", "O", "O", "O", "O", "O", "O", "Zr", "Zr", "Zr", "Zr", "Zr", "Zr", "Zr", "Zr", "O", "O", "O", "O", "O", "O", "O", "O", "Ca", "Ca", "Ca", "Ca", "Ca", "Ca", "Ca", "Ca", "O", "O", "O", "O", "O", "O", "O", "O", "O", "O", "O", "O", "O", "O", "O", "O", "Zr", "Zr", "Zr", "Zr", "Zr", "Zr", "Zr", "Zr", "O", "O", "O", "O", "O", "O", "O", "O", "Ca", "Ca", "Ca", "Ca", "Ca", "Ca", "Ca", "Ca", "O", "O", "O", "O", "O", "O", "O", "O", "O", "O", "O", "O", "O", "O", "O", "O", "Zr", "Zr", "Zr", "Zr", "Zr", "Zr", "Zr", "Zr", "O", "O", "O", "O", "O", "O", "O", "O", "Ca", "Ca", "Ca", "Ca", "Ca", "Ca", "Ca", "Ca", "O", "O", "O", "O", "O", "O", "O", "O", "O", "O", "O", "O", "O", "O", "O", "O", "Zr", "Zr", "Zr", "Zr", "Zr", "Zr", "Zr", "Zr", "O", "O", "O", "O", "O", "O", "O", "O", "Cu", "Cu", "Cu", "Cu", "Cu", "Cu", "Cu", "Cu", "Cu", "Cu", "Cu", "Cu", "Cu", "Cu", "Cu", "Cu", "Cu", "Cu", "Cu", "Cu", "Cu", "Cu", "Cu", "Cu", "Cu", "Cu", "Cu", "Cu", "Cu", "Cu", "Cu", "Cu", "Cu", "Cu", "Cu", "Cu", "Cu", "Cu", "Cu", "Cu", "Cu", "Cu", "Cu", "Cu", "Cu", "Cu", "Cu", "Cu", "Cu", "Cu", "Cu", "Cu", "Cu", "Cu", "Cu", "Cu", "Cu", "Cu", "Cu", "Cu", "Cu", "Cu", "Cu", "Cu", "Cu", "Cu", "Cu", "Cu", "Cu", "Cu", "Cu", "Cu", "Cu", "Cu", "Cu", "Cu", "Cu", "Cu", "Cu", "Cu", "Cu", "Cu", "Cu", "Cu", "Cu", "Cu", "Cu", "Cu", "Cu", "Cu", "Cu", "Cu"], "positions_angstrom": [[2.917, 0.357, 5.663], [2.917, 6.112, 5.663], [8.481, 0.357, 5.663], [8.481, 6.112, 5.663], [10.995, 3.235, 5.663], [10.995, 8.99, 5.663], [5.43, 3.235, 5.663], [5.43, 8.99, 5.663], [3.323, 2.582, 5.5], [3.323, 8.337, 5.5], [8.888, 2.582, 5.5], [8.888, 8.337, 5.5], [5.023, 5.46, 5.5], [5.023, 11.215, 5.5], [10.588, 5.46, 5.5], [10.588, 11.215, 5.5], [1.742, 4.65, 7.01], [1.742, 10.406, 7.01], [7.306, 4.65, 7.01], [7.306, 10.406, 7.01], [1.04, 1.773, 7.01], [1.04, 7.528, 7.01], [6.605, 1.773, 7.01], [6.605, 7.528, 7.01], [2.763, 2.894, 7.43], [2.763, 8.65, 7.43], [8.328, 2.894, 7.43], [8.328, 8.65, 7.43], [0.019, 0.017, 7.43], [0.019, 5.772, 7.43], [5.583, 0.017, 7.43], [5.583, 5.772, 7.43], [3.821, 1.076, 7.862], [3.821, 6.832, 7.862], [9.386, 1.076, 7.862], [9.386, 6.832, 7.862], [4.525, 3.954, 7.862], [4.525, 9.709, 7.862], [10.09, 3.954, 7.862], [10.09, 9.709, 7.862], [2.85, 5.451, 9.476], [2.85, 11.206, 9.476], [8.415, 5.451, 9.476], [8.415, 11.206, 9.476], [5.496, 2.574, 9.476], [5.496, 8.329, 9.476], [11.061, 2.574, 9.476], [11.061, 8.329, 9.476], [2.183, 3.121, 9.471], [2.183, 8.876, 9.471], [7.747, 3.121, 9.471], [7.747, 8.876, 9.471], [0.599, 0.243, 9.471], [0.599, 5.999, 9.471], [6.164, 0.243, 9.471], [6.164, 5.999, 9.471], [4.468, 4.028, 11.0], [4.468, 9.783, 11.0], [10.033, 4.028, 11.0], [10.033, 9.783, 11.0], [3.879, 1.15, 11.0], [3.879, 6.906, 11.0], [9.444, 1.15, 11.0], [9.444, 6.906, 11.0], [0.003, 11.509, 11.458], [0.003, 5.753, 11.458], [5.568, 11.509, 11.458], [5.568, 5.753, 11.458], [2.779, 2.876, 11.458], [2.779, 8.631, 11.458], [8.344, 2.876, 11.458], [8.344, 8.631, 11.458], [1.096, 1.729, 11.929], [1.096, 7.484, 11.929], [6.66, 1.729, 11.929], [6.66, 7.484, 11.929], [1.687, 4.607, 11.929], [1.687, 10.362, 11.929], [7.252, 4.607, 11.929], [7.252, 10.362, 11.929], [2.701, 0.296, 13.457], [2.702, 6.057, 13.463], [8.272, 0.295, 13.471], [8.266, 6.055, 13.466], [0.08, 3.175, 13.464], [0.081, 8.929, 13.468], [5.646, 3.179, 13.466], [5.648, 8.93, 13.464], [3.396, 2.625, 13.466], [3.392, 8.393, 13.472], [8.951, 2.638, 13.464], [8.949, 8.397, 13.471], [4.959, 5.519, 13.468], [4.961, 11.267, 13.478], [10.521, 5.514, 13.464], [10.528, 11.264, 13.465], [1.671, 4.585, 14.978], [1.68, 10.343, 14.989], [7.245, 4.598, 15.005], [7.249, 10.355, 15.018], [1.116, 1.711, 14.99], [1.109, 7.472, 15.006], [6.665, 1.714, 14.998], [6.669, 7.474, 14.996], [2.79, 2.884, 15.444], [2.793, 8.642, 15.457], [8.352, 2.875, 15.444], [8.352, 8.626, 15.456], [11.137, 0.0, 15.446], [11.123, 5.754, 15.445], [5.557, 0.0, 15.457], [5.561, 5.761, 15.453], [3.897, 1.16, 15.959], [3.887, 6.912, 15.935], [9.45, 1.143, 15.887], [9.439, 6.894, 15.907], [4.469, 4.028, 15.902], [4.47, 9.785, 15.94], [10.027, 4.021, 15.919], [10.03, 9.781, 15.924], [2.894, 5.493, 17.51], [2.88, 11.23, 17.552], [8.425, 5.45, 17.489], [8.477, 11.202, 17.439], [5.444, 2.588, 17.476], [5.454, 8.34, 17.52], [11.048, 2.592, 17.49], [11.05, 8.344, 17.499], [2.171, 3.124, 17.461], [2.18, 8.862, 17.488], [7.701, 3.077, 17.458], [7.716, 8.867, 17.481], [0.622, 0.236, 17.462], [0.633, 5.972, 17.45], [6.216, 0.232, 17.499], [6.172, 5.982, 17.478], [4.369, 4.157, 18.869], [4.381, 9.904, 18.939], [9.929, 4.119, 18.887], [9.945, 9.907, 18.897], [3.998, 1.276, 18.955], [3.989, 7.039, 18.961], [9.535, 1.25, 18.843], [9.536, 7.01, 18.843], [0.015, 11.496, 19.407], [-0.005, 5.712, 19.368], [5.61, 11.464, 19.412], [5.602, 5.693, 19.429], [2.77, 2.867, 19.396], [2.746, 8.6, 19.439], [8.327, 2.807, 19.374], [8.359, 8.581, 19.402], [1.082, 1.799, 19.819], [1.024, 7.534, 19.801], [6.637, 1.759, 19.974], [6.728, 7.426, 19.876], [1.668, 4.651, 19.862], [1.744, 10.471, 19.812], [7.301, 4.595, 19.811], [7.238, 10.304, 19.96], [10.142, 3.32, 21.987], [12.231, 4.682, 21.852], [11.707, 7.324, 21.809], [11.103, 9.812, 22.053], [10.582, 0.788, 22.105], [14.596, 3.688, 22.072], [14.133, 6.232, 22.007], [13.668, 8.715, 22.191], [13.146, 11.102, 21.761], [12.598, 2.11, 21.844], [16.439, 5.265, 22.154], [15.974, 7.779, 21.987], [15.536, 10.254, 22.017], [15.024, 1.22, 21.985], [18.864, 4.374, 21.826], [18.377, 6.876, 21.835], [17.911, 9.385, 21.883], [17.433, 11.825, 22.134], [16.959, 2.741, 21.798], [9.748, 5.818, 22.027], [9.251, 8.267, 22.1], [19.892, 10.766, 21.922], [19.416, 1.778, 22.079], [9.734, 1.884, 24.075], [11.7, 3.3, 23.938], [11.23, 5.784, 23.943], [10.749, 8.286, 24.014], [10.188, 10.833, 24.056], [14.049, 2.321, 24.01], [13.601, 4.835, 24.02], [13.101, 7.307, 24.038], [12.616, 9.851, 24.035], [12.171, 0.787, 23.958], [16.048, 3.798, 24.039], [15.528, 6.355, 24.077], [15.092, 8.843, 24.086], [14.532, 11.337, 23.991], [18.395, 2.878, 23.971], [17.984, 5.368, 23.995], [17.482, 7.855, 23.965], [17.009, 10.337, 24.032], [16.478, 1.357, 24.049], [9.207, 4.359, 24.001], [19.868, 6.847, 24.023], [19.38, 9.36, 24.015], [18.946, 11.854, 24.04], [9.259, 0.402, 26.051], [11.194, 1.904, 26.051], [10.71, 4.406, 26.051], [10.226, 6.908, 26.051], [9.743, 9.41, 26.051], [13.614, 0.903, 26.051], [13.13, 3.405, 26.051], [12.646, 5.907, 26.051], [12.162, 8.41, 26.051], [11.678, 10.912, 26.051], [15.549, 2.404, 26.051], [15.065, 4.906, 26.051], [14.582, 7.409, 26.051], [14.098, 9.911, 26.051], [17.969, 1.403, 26.051], [17.485, 3.905, 26.051], [17.001, 6.408, 26.051], [16.517, 8.91, 26.051], [16.033, 11.412, 26.051], [19.904, 2.904, 26.051], [19.42, 5.407, 26.051], [18.936, 7.909, 26.051], [18.453, 10.411, 26.051], [10.226, 3.071, 28.107], [12.162, 4.573, 28.107], [11.678, 7.075, 28.107], [11.194, 9.577, 28.107], [10.71, 0.569, 28.107], [14.582, 3.572, 28.107], [14.098, 6.074, 28.107], [13.614, 8.576, 28.107], [13.13, 11.079, 28.107], [12.646, 2.07, 28.107], [16.517, 5.073, 28.107], [16.033, 7.576, 28.107], [15.549, 10.078, 28.107], [15.065, 1.07, 28.107], [18.936, 4.072, 28.107], [18.453, 6.574, 28.107], [17.969, 9.077, 28.107], [17.485, 11.579, 28.107], [17.001, 2.571, 28.107], [9.743, 5.574, 28.107], [9.259, 8.076, 28.107], [19.904, 10.578, 28.107], [19.42, 1.57, 28.107]]}, "run_times": ["search of a film's placings with PET-MAD (252 atoms): 244 s on 16 vCPUs (AMD EPYC).", "r²SCAN+rVV10 relaxation of a slab (252 atoms): 590 s on 60 vCPUs (AMD EPYC).", "r²SCAN+rVV10 relaxation of a slab, 4 runs (92 to 160 atoms): 65 to 750 s each on 16 vCPUs (AMD EPYC).", "r²SCAN+rVV10 levels of a slab (252 atoms): 207 s on 60 vCPUs (Intel Xeon)."]}